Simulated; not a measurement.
{"formula": "Ra4CeMn3O12", "space_group": "R-3m", "property": "magnetocrystalline anisotropy and orbital moments", "method": {"name": "r²SCAN with spin–orbit coupling, in the projected form, by second variation", "program": "dft", "known_error": "On insulators with first-row d³ or high-spin d⁵ ions in our tests, it missed the measured anisotropy by up to 0.35 meV per magnetic atom. On eight of those in the DFT code, second variation missed by up to 0.13 meV, which was half of that crystal's measured value, and gave the wrong sign for one with a tiny anisotropy. r²SCAN has no unique form for spins that can tilt. On 60 random magnets with small cells, in the DFT code but with older PAW data and coarser k-meshes, the spin–orbit part in its multicollinear form, which we trust less, differed from the projected form's by a median of 21%, and had the other sign for 6. In the projected form, second variation came within 10% of self-consistent runs for 56 of the 58 of those that had both."}, "notes": ["These values belong to the calculated collinear order, which may well not be the real one, and another order would have others.", "In the calculated order, spins are opposed in all of the Mn1–Mn2 pairs at 2.52 Å. An element's sites are numbered as they come in the structure. The real crystal's pattern can be another.", "With so heavy an element, second variation can be a third off a self-consistent result.", "The anisotropy is for 0 K, and includes the dipolar energy. We haven't tested the orbital moments against measurements.", "The remaining notes are on the crystal's structure and ground state.", "Nearly all the compounds of Ra from which the hull is built are copies of like elements' compounds, so a missing competing phase is likelier than usual.", "In our tests on oxides, the gap in r²SCAN with a U missed measured ones by 0.5 eV on average, and was about as often too wide as too narrow.", "r²SCAN+U can choose the wrong magnetic order, or give one to a crystal that really has none."], "caution": "Some of these results are doubtful; see the notes after them.", "values": {"anisotropy_constant_MJ_per_m3": -0.14, "anisotropy_energy_meV_per_magnetic_atom": -0.086, "easy_plane_at_right_angles_to": "c", "direction_is_clear_of_the_known_error": false, "orbital_moments_μB": {"spins along c": {"Mn1": -0.009, "Mn2": -0.017}, "spins along a": {"Mn1": -0.012, "Mn2": -0.017}}}, "structure": {"cell": {"a": 5.926, "c": 28.844}, "sites": [["Ra", "6c", 0, 0, 0.131], ["Ra", "6c", 0, 0, 0.2837], ["Ce", "3a", 0, 0, 0], ["Mn", "3b", 0, 0, 0.5], ["Mn", "6c", 0, 0, 0.4128], ["O", "18h", 0.1427, 0.8573, 0.4577], ["O", "18h", 0.1552, 0.8448, 0.6225]], "relaxed_in": "r²SCAN+U (U = 1 eV on Ce and 1.7 eV on Mn)", "starting_structure": "a guess, made by putting other elements into another crystal's structure, with its cell estimated from like compounds, by learned potentials and a fit to DFT's volumes"}, "ground_state": {"method": "r²SCAN+U", "program": "dft", "energy_above_hull_meV_per_atom": 0, "magnetic_order": "antiferromagnetic"}, "notes_on_the_results": {"notes": ["Spin–orbit coupling is added to the collinear state by second variation. In r²SCAN the spin moments within atomic spheres are Mn1 ±2.44, Mn2 ±2.47 μB. This calculation leaves out the U, so its moments and gap differ from the ground state's. Without spin–orbit coupling, and on a rough k-mesh, the gap is about 2.3 eV.", "The spins come out lying in the plane at right angles to c. Along c they cost 0.086 meV per magnetic atom more, so K = −0.141 MJ/m³. In our tests on insulators semilocal functionals have missed by as much as this K, so which direction is easiest is in some doubt.", "In meV per magnetic atom, the energy along a less that along c is made of −0.034 from spin–orbit coupling in second variation and −0.052 from the dipolar fields between the atoms (without a sample's shape). Half the change in each element's spin–orbit energy is Ra +0.008, Ce −0.006, Mn −0.036, O +0.002. That splits what two elements cause together equally between them, and would add up to the first part if second order were exact.", "Orbital moments are means over a site's atoms, projected on orthogonalised (Löwdin) atomic orbitals, in second variation, and positive where parallel to the atom's spin.", "The dipolar part is summed over the spin density of the run without spin–orbit coupling. It leaves out each atom's field on itself, taking an atom to be all the points that lie nearest to it. With touching spheres as the atoms, it would be −0.055 meV per magnetic atom, in place of −0.052.", "In its projected form, r²SCAN sees the spin density only along the direction that is being tested, so a tilt of the spins away from that direction has no exchange field.", "The finest k-mesh has 128 points, with a smearing of 0.05 eV. The directions are compared by their free energies at that smearing. The PAW data and the cutoff, of 594 eV, are the defaults of the DFT code."]}, "run_times": {"this_property": ["r²SCAN single point (40 atoms, 16 k-points, spin-polarised): 60 s on 8 vCPUs (Intel Xeon).", "NumPy and SciPy, dipolar sum over the spin density: 2.5 min on 8 vCPUs (Intel Xeon).", "r²SCAN single point with force-theorem magnetic anisotropy, continued from the converged state, 2 runs (40 atoms, 16 k-points, spin-polarised): 4.3 min and 11 min (128-point k-mesh for the non-self-consistent bands) on 8 vCPUs (Intel Xeon).", "Together these used 2.4 vCPU-hours."]}}